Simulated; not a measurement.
{"formula": "CaZn9In2", "space_group": "R-3m", "property": "electric field gradients and quadrupole couplings", "method": {"name": "r²SCAN", "program": "dft", "known_error": "In our tests on 74 crystals, 83 quadrupole couplings of various elements lay typically 10% from the measured ones, and within 25% four times in five, though small ones can be far off."}, "notes": ["The gradients are for atoms at rest. Vzz is the tensor's principal value of largest size. A coupling is the size of eQVzz/h, for the isotope's tabulated quadrupole moment Q (Stone, IAEA, INDC(NDS)-0833, 2021). A site's number counts its element's sites in the structure's order.", "Spin–orbit coupling is left out, which can move the gradients at and beside In. In our tests it moved some heavy elements' by next to nothing, and Bi's in Bi₂Se₃ by over half."], "caution": "Some of these results are doubtful; see the notes after them.", "values": {"sites": {"Ca": {"Vzz_1e21_V_per_m2": 1.06, "asymmetry": 0.0, "isotope": "43Ca", "quadrupole_coupling_size_MHz": 1.05, "highest_NQR_line_MHz": 0.225}, "Zn1": {"Vzz_1e21_V_per_m2": -5.83, "asymmetry": 0.0, "isotope": "67Zn", "quadrupole_coupling_size_MHz": 17.2, "highest_NQR_line_MHz": 5.16}, "Zn2": {"Vzz_1e21_V_per_m2": -3.21, "asymmetry": 0.0, "isotope": "67Zn", "quadrupole_coupling_size_MHz": 9.47, "highest_NQR_line_MHz": 2.84}, "Zn3": {"Vzz_1e21_V_per_m2": -2.22, "asymmetry": 0.35, "isotope": "67Zn", "quadrupole_coupling_size_MHz": 6.54, "highest_NQR_line_MHz": 1.92}, "In": {"Vzz_1e21_V_per_m2": -3.4, "asymmetry": 0.0, "Vzz_axis": "along c", "isotope": "115In", "quadrupole_coupling_size_MHz": 63.5, "highest_NQR_line_MHz": 10.6}}}, "structure": {"cell": {"a": 5.361, "c": 24.936}, "sites": [["Ca", "3a", 0, 0, 0], ["Zn", "3b", 0, 0, 0.5], ["Zn", "6c", 0, 0, 0.3322], ["Zn", "18h", 0.1657, 0.8343, 0.2496], ["In", "6c", 0, 0, 0.1386]], "relaxed_in": "r²SCAN", "starting_structure": "a calculated one from the Alexandria database"}, "ground_state": {"method": "r²SCAN", "program": "dft", "energy_above_hull_meV_per_atom": 88, "magnetic_order": "none"}, "notes_on_the_results": {"notes": ["At In, a coarser mesh of k-points changes the gradient by 14%.", "By Löwdin's projections, In's p orbital along the axis of Vzz holds 1.03 electrons, and the two across it 0.94 each on average. These counts move charge from anions to cations, so they compare only between sites with like neighbours, and to about 0.03 electron. In our tests an imbalance of under 0.2 electron followed the gradient poorly.", "At Ca, Zn1, Zn2 and Zn3, a coarser mesh of k-points may change the gradient by up to a quarter, or by 0.04 × 10²¹ V/m² where it is small."]}, "run_times": {"this_property": ["r²SCAN single point with electric field gradients (12 atoms, 864 k-points): 15 s on 16 vCPUs (AMD EPYC).", "r²SCAN single point with electric field gradients (12 atoms, 500 k-points): 23 s on 4 vCPUs (AMD EPYC).", "r²SCAN single point (12 atoms, 500 k-points): 38 s on 4 vCPUs (AMD EPYC).", "Together these used 8.1 vCPU-minutes."]}}